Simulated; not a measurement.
{"material": "amorphous Ge₃₈Sb₃₀S₂₆Te₆", "family": "selector and phase-change alloys", "design": {"base": "Ge", "second": "Te", "second_percent": 6, "third": "Sb", "third_percent": 30, "fourth": "S", "fourth_percent": 26}, "nominal_atomic_percent": {"Ge": 38.0, "S": 26.0, "Sb": 30.0, "Te": 6.0}, "method": "One cell of this glass, which learned potentials quenched from the melt and DFT then relaxed. One cell's values scatter about the glass's. The melts were cooled under a load, which was chosen to bring six trial glasses near their measured densities. So fast a quench leaves more disorder than a real glass has, and the composition may really crystallise or unmix. VASP then calculated the cells in r²SCAN+rVV10 at one k-point, without spin. A cell counts as relaxed if no force is over 0.15 eV/Å. A learned potential proposes how the ions follow a strain or a field, and directions in which it slides are pinned. That can leave one cell's modulus a fifth too high. The moduli are Voigt's averages, an upper bound. Neighbours are counted within 0.4 Å of the sum of their covalent radii but not across four-membered rings, and their means are over the atoms. The mean bond length averages each kind of bond's median. The formation energy is from the elements' crystals and molecules, whose runs had their own cutoff and k-meshes, with no correction. The electrons' responses are plain r²SCAN's. The spectrum is of independent electrons on a finer mesh, with the empty bands raised by HSE06's shift. Tauc's line is fitted where α is 100,000 to 400,000 per cm. The index is at 1550 nm, from that spectrum alone. The index leaves out the defects' absorption, below the Tauc gap or under 0.25 eV in r²SCAN. A nearly gapless cell's index can be a fifth from the others'.", "check_against_measurements": {"summary": "Against measurements on chalcogenide films and glasses, this method's mean error, and its root-mean-square error in a change, were: density 3% low and 4% (32 cases, and 1 with no value); Young's modulus 14% low and 20% (32 cases); index 7% high and 11% (18 cases); dielectric constant κ 4% high and 24% (8 cases, and 2 with no value); Tauc gap 22% low and 29% (27 cases). Over amorphous materials of all sorts, they were 1% high and 2% for 50 bond lengths, and 1% high and 13% for 53 coordination numbers. Between like materials the Tauc gap did no better than predicting no change. There were too few cases to judge dielectric constant κ. No formation energy or thermal conductivity was compared.", "properties": {"density": {"bar": "met", "least_change_taken_as_resolved": "10%"}, "Young's modulus": {"bar": "missed, with an error in a change of 20%, against a bar of 13% and 44% for predicting no change", "least_change_taken_as_resolved": "22%"}, "refractive index": {"bar": "missed, with an error in a change of 11%, against a bar of 3.5% and 22% for predicting no change", "least_change_taken_as_resolved": "13%"}, "mean bond length": {"bar": "missed, with an error in a change of 2.7% among films, against a bar of 2% and 22% for predicting no change", "least_change_taken_as_resolved": "4%"}, "mean coordination number": {"bar": "missed, with an error in a change of 13% (15% among films), against a bar of 10% and 69% for predicting no change", "least_change_taken_as_resolved": "17%"}}, "failed": {"Tauc gap, between like materials": "an error in a change of 29%, against a bar of 9% and 24% for predicting no change"}}, "atoms_in_the_cell": {"Ge": 38, "S": 26, "Sb": 30, "Te": 6}, "density_g_per_cm3": 4.986, "youngs_modulus_gpa": 37.676, "mean_coordination": 3.14, "mean_bond_length_angstrom": 2.578, "formation_energy_ev_per_atom": -0.004, "refractive_index": 4.78, "tauc_gap_ev": 0.284, "bulk_modulus_gpa": 27.13, "shear_modulus_gpa": 14.85, "hse06_gap_between_levels_at_gamma_ev": 0.548, "failures": ["It gave no response to a field. Its gap in r²SCAN is under 0.25 eV, which is too narrow for a finite field."], "structure_from_the_learned_potential": {"cubic_cell_side_angstrom": 13.892, "positions_angstrom": {"Ge": [[0.891, 5.848, 5.44], [6.517, 1.725, 7.021], [2.878, 3.206, 0.203], [9.814, 0.075, 7.176], [11.444, 4.297, 6.093], [10.484, 12.019, 10.091], [2.524, 4.132, 9.882], [5.219, 2.372, 0.06], [13.681, 10.448, 13.377], [8.741, 9.352, 0.503], [9.52, 9.569, 7.314], [1.565, 11.757, 8.105], [8.357, 12.785, 2.987], [9.021, 4.387, 1.637], [11.411, 8.087, 6.055], [6.79, 5.013, 6.63], [2.839, 2.038, 5.065], [11.013, 12.346, 1.396], [13.239, 0.667, 9.56], [2.826, 13.863, 11.383], [11.527, 8.976, 3.628], [5.507, 5.607, 1.931], [4.388, 7.311, 5.742], [1.215, 7.803, 3.774], [2.002, 11.316, 5.576], [6.355, 12.176, 5.807], [13.498, 7.031, 7.256], [10.748, 0.503, 12.836], [7.844, 2.761, 8.846], [0.285, 5.122, 12.835], [9.791, 2.728, 4.795], [3.008, 9.875, 11.472], [13.524, 4.335, 1.192], [7.53, 3.615, 13.589], [13.887, 11.14, 2.881], [1.571, 3.285, 12.004], [3.677, 8.337, 3.617], [12.748, 6.384, 11.335]], "S": [[11.235, 2.763, 12.759], [0.792, 13.862, 7.875], [7.222, 11.025, 1.656], [0.694, 9.435, 5.371], [13.291, 4.362, 4.522], [10.595, 10.577, 13.832], [10.67, 11.863, 7.759], [5.377, 2.407, 2.316], [5.067, 7.984, 1.885], [8.018, 4.987, 8.51], [4.719, 4.473, 7.44], [1.988, 1.285, 1.224], [10.017, 2.532, 2.549], [6.538, 5.843, 13.633], [9.444, 8.433, 2.681], [10.266, 6.178, 5.512], [13.359, 12.351, 0.869], [11.649, 11.263, 3.66], [8.419, 11.208, 4.95], [0.941, 12.879, 4.245], [9.752, 0.286, 10.563], [7.628, 5.487, 3.034], [10.29, 0.468, 5.05], [6.463, 13.768, 4.104], [6.639, 7.17, 5.903], [7.59, 13.592, 7.474]], "Sb": [[6.794, 13.531, 11.664], [13.411, 10.108, 8.808], [3.498, 4.734, 5.263], [4.55, 13.654, 13.445], [1.853, 6.936, 8.773], [12.225, 5.218, 8.866], [3.932, 0.559, 3.009], [3.644, 8.901, 7.762], [4.061, 0.587, 7.025], [2.147, 5.019, 2.019], [0.105, 1.75, 4.796], [13.47, 1.716, 1.865], [5.956, 7.94, 9.196], [9.52, 4.157, 11.689], [0.701, 8.497, 10.865], [10.51, 6.702, 12.815], [13.368, 8.306, 1.743], [3.642, 11.867, 9.8], [5.297, 8.629, 11.894], [11.36, 5.881, 1.56], [3.735, 1.758, 9.614], [7.233, 9.438, 3.568], [10.568, 2.034, 8.883], [7.098, 3.069, 4.817], [0.431, 0.913, 12.057], [8.587, 10.354, 10.985], [4.464, 5.875, 12.153], [12.975, 12.001, 10.89], [2.158, 6.868, 13.722], [6.199, 2.365, 10.893]], "Te": [[4.039, 10.909, 3.872], [8.236, 0.541, 0.012], [6.944, 10.522, 8.658], [2.437, 10.91, 13.769], [10.275, 8.474, 9.682], [0.399, 3.328, 8.412]]}}, "structure_relaxed_by_dft": {"cubic_cell_side_angstrom": 13.87, "positions_angstrom": {"Ge": [[1.043, 5.875, 5.358], [6.563, 1.909, 7.135], [2.76, 3.064, 0.124], [9.878, 0.079, 7.22], [11.459, 4.424, 5.958], [10.372, 12.02, 10.16], [2.447, 4.179, 9.965], [5.083, 2.302, 0.058], [13.597, 10.314, 13.472], [8.657, 9.37, 0.495], [9.397, 9.533, 7.414], [1.481, 11.649, 8.042], [8.263, 12.865, 3.002], [9.034, 4.258, 1.392], [11.366, 8.122, 6.041], [6.851, 5.17, 6.667], [2.836, 1.992, 5.147], [10.964, 12.36, 1.402], [13.197, 0.273, 9.626], [2.813, 13.823, 11.367], [11.479, 9.011, 3.643], [5.527, 5.606, 1.866], [4.441, 7.342, 5.628], [1.278, 7.836, 3.718], [2.017, 11.377, 5.513], [6.338, 12.23, 5.903], [13.569, 7.114, 7.102], [10.732, 0.451, 12.938], [8.088, 2.901, 8.85], [0.106, 5.01, 12.865], [9.787, 2.757, 4.815], [2.853, 9.85, 11.397], [13.564, 4.329, 1.32], [7.333, 3.377, 13.344], [0.008, 11.148, 2.826], [1.37, 3.187, 11.954], [3.739, 8.393, 3.497], [12.37, 6.064, 11.356]], "S": [[11.235, 2.7, 13.215], [0.583, 13.715, 7.772], [7.178, 11.069, 1.67], [0.766, 9.46, 5.321], [13.384, 4.337, 4.546], [10.522, 10.601, 13.799], [10.603, 11.796, 7.843], [5.37, 2.349, 2.288], [5.149, 8.022, 1.776], [8.072, 5.175, 8.537], [4.757, 4.557, 7.405], [1.947, 1.163, 1.236], [10.115, 2.535, 2.598], [6.393, 5.65, 13.489], [9.401, 8.467, 2.671], [10.199, 6.228, 5.405], [13.304, 12.338, 0.841], [11.63, 11.285, 3.651], [8.399, 11.272, 4.97], [0.963, 12.945, 4.144], [9.781, 0.377, 10.638], [7.684, 5.439, 2.822], [10.322, 0.519, 5.081], [6.378, 13.839, 4.214], [6.716, 7.298, 5.836], [7.638, 13.696, 7.524]], "Sb": [[6.737, 13.753, 11.501], [13.356, 9.865, 8.806], [3.653, 4.676, 5.1], [4.572, 13.575, 13.376], [1.986, 6.869, 8.635], [12.153, 5.259, 8.501], [3.887, 0.558, 3.055], [3.651, 8.976, 7.617], [4.125, 0.631, 7.068], [2.294, 4.926, 1.965], [0.132, 1.659, 4.895], [13.44, 1.679, 1.966], [5.905, 8.024, 9.1], [10.232, 4.246, 11.588], [0.741, 8.266, 10.816], [10.47, 6.741, 13.137], [13.331, 8.223, 1.729], [3.554, 11.827, 9.748], [5.158, 8.588, 11.797], [11.42, 5.843, 1.834], [3.764, 1.835, 9.655], [7.227, 9.499, 3.605], [10.982, 1.869, 8.983], [7.119, 3.231, 4.859], [0.371, 0.738, 12.07], [8.423, 10.42, 11.088], [4.373, 5.811, 11.957], [12.871, 11.75, 10.914], [2.061, 6.745, 13.603], [6.322, 2.712, 10.827]], "Te": [[4.025, 10.996, 3.789], [8.149, 0.364, 0.016], [6.913, 10.643, 8.725], [2.382, 10.738, 13.808], [10.085, 8.453, 9.867], [0.389, 3.369, 8.36]]}}, "run_times": ["melt and quench on a learned NEP in LAMMPS, and an anneal on PET-MAD-S 1.6, 6 runs (100 atoms): 1,147 to 1,517 s each on 4 vCPUs (AMD EPYC).", "r²SCAN+rVV10 relaxation in VASP, 6 runs (100 atoms): 734 to 1,923 s each on 16 vCPUs (AMD EPYC, Intel Xeon).", "r²SCAN response to a field in VASP, 3 runs (100 atoms): 2,857 to 3,993 s each on 16 vCPUs (AMD EPYC).", "r²SCAN+rVV10 force constants in VASP, 3 runs (100 atoms): 442 to 590 s each on 16 vCPUs (AMD EPYC, Intel Xeon).", "r²SCAN+rVV10 elastic constants in VASP, 6 runs (100 atoms): 628 to 1,182 s each on 16 vCPUs (AMD EPYC, Intel Xeon).", "HSE06 levels in VASP, 4 runs (100 atoms): 149 to 202 s each on 16 vCPUs (AMD EPYC, Intel Xeon).", "r²SCAN optical spectrum in VASP, 4 runs (100 atoms): 382 to 775 s each on 16 vCPUs (AMD EPYC, Intel Xeon).", "r²SCAN response to a field in VASP, with no result: 79 s on 16 vCPUs (Intel Xeon)."]}